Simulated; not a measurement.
{"formula": "BiCuOSe", "space_group": "P4/nmm", "property": "the elastic constants, and the bulk, shear and Young's moduli", "method": {"name": "small strains, starting from the crystal as relaxed in SCAN", "program": "VASP 6.6.1", "run_in": "SCAN", "as_run": ["VASP strained the relaxed crystal, in SCAN."], "in_general": "The cell is strained slightly along each independent direction, its atoms are relaxed, and the elastic constants are read from the stresses, in the ground state's own method and magnetic order. The moduli are Hill's means for a dense polycrystal at 0 K. They say how a perfect crystal gives at first, and nothing of when it yields or breaks. Our DFT code, VASP or ABINIT gives the forces and stresses, and our own scripts fit the constants to them. Outside our DFT code they also relax the atoms, and they correct VASP's stress for its cutoff."}, "notes": ["VASP strained the relaxed crystal, in SCAN."], "values": {"bulk_modulus_in_GPa": 84, "shear_modulus_in_GPa": 33, "Young's_modulus_in_GPa": 87}, "structure": {"origin_choice": 2, "cell": {"a": 3.907, "c": 9.036}, "sites": [["Bi", "2c", 0.25, 0.25, 0.3603], ["Cu", "2a", 0.75, 0.25, 0], ["O", "2b", 0.75, 0.25, 0.5], ["Se", "2c", 0.25, 0.25, 0.829]], "relaxed_in": "SCAN", "starting_structure": "a calculated one from the Materials Project"}, "notes_on_the_results": {"notes": ["Elastic constants in GPa (atoms relaxed under strains of about 1%, x along a and y in the plane of a and b): C₁₁ = 150, C₁₂ = 64.2, C₁₃ = 60.7, C₃₃ = 101, C₄₄ = 26.8, C₆₆ = 42.9.", "A polycrystal, by Hill's mean: bulk modulus 83.9 GPa, shear modulus 32.7 GPa, Young's modulus 86.7 GPa, Poisson's ratio 0.33."]}, "run_times": {"this_calculation": ["The learned potential PET-OMat, finite-difference Hessian to precondition DFT's relaxation, 4 runs (8 atoms): 8 to 9 s each on 4 vCPUs (AMD EPYC), summing to 34 s.", "VASP, SCAN relaxation in a fixed cell for the elastic constants, 4 runs (8 atoms, 2,312 k-points): from 13 min (3 steps) to 35 min (5 steps) on 32 vCPUs (Intel Xeon), summing to 94 min.", "Together these used 50 vCPU-hours."]}}